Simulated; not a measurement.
{"series": "Monolayers with Cu on the site of a cation beside H as an adatom", "what_changes": "the host", "about": "These values are gathered from the members' own records, and the series may have further members that aren't given here. A pair of members is compared in the methods that have both. The methods disagree on it if two put it in opposite orders, each by more than any stated margin, and it's otherwise too close to tell if one is within that margin. Signs are counted likewise. A percentage is null where the mean size is within the margin. Agreement between methods doesn't show that they're right.", "quantities": [{"quantity": "the neutral defect's formation energy, with every element from its own phase, in eV", "methods_and_checks": ["Plane-wave DFT, of single defects or pairs in free-standing monolayers, in cells of 72 to 252 sites at Γ, with no spin–orbit coupling. Each charge's lowest shape and spin was searched for, and charged cells are corrected to a lone defect. HSE06, r²SCAN+rVV10 and rev-vdW-DF2 are relaxed on their own lattices. The screened hybrid, whose exact exchange follows the sheet's screening, is a single point on HSE06's structure. X_Y is X on a site of Y, v a vacancy, ad an adatom and i an interstitial. The levels missed their lab check, by about 15% of the gap against 12 that were measured on substrates, and ordered those no better than chance. HSE06's type of doping was right in 24 of 26 cases. No formation energy was checked against a measurement."], "members": [{"member": "Cu_Mo–H_ad in MoS₂", "HSE06": 5.75, "r²SCAN+rVV10": 5.35, "rev-vdW-DF2": 5.53}, {"member": "Cu_W–H_ad in WS₂", "HSE06": 5.7, "r²SCAN+rVV10": 5.29, "rev-vdW-DF2": 5.46}, {"member": "Cu_W–H_ad in WSe₂", "HSE06": 4.68, "r²SCAN+rVV10": 4.35, "rev-vdW-DF2": 4.47}, {"member": "Cu_Mo–H_ad in MoSe₂", "HSE06": 4.88, "r²SCAN+rVV10": 4.6, "rev-vdW-DF2": 4.72}, {"member": "Cu_Mo–H_ad in MoTe₂", "HSE06": 3.38, "r²SCAN+rVV10": 3.19, "rev-vdW-DF2": 3.09}, {"member": "Cu_B–H_ad in h-BN", "note": "The defect bends or strains the whole cell, so its energies depend on the cell's size, and a substrate would change them.", "HSE06": 6.28, "r²SCAN+rVV10": 6.46, "rev-vdW-DF2": 6.3}, {"member": "Cu_In–H_ad in InSe", "note": "At the charge 0 the same atoms were 0.1 eV lower as another defect, in r²SCAN+rVV10, which isn't counted.", "HSE06": 1.95, "r²SCAN+rVV10": 2.21, "rev-vdW-DF2": 1.9}, {"member": "Cu_Pt–H_ad in PtSe₂", "note": "Its reservoir is a metal that HSE06 suits poorly.", "HSE06": 1.9, "r²SCAN+rVV10": 1.5, "rev-vdW-DF2": 1.45}, {"member": "Cu_Sn–H_ad in SnS₂", "HSE06": 1.76, "r²SCAN+rVV10": 1.71, "rev-vdW-DF2": 1.49}], "agreement": {"margin": 0.1, "all methods": {"on_each_member's_sign": {"agree": 9, "disagree": 0}, "on_each_pair's_order": {"agree": 33, "disagree": 1, "too_close_to_tell": 2}}, "r²SCAN+rVV10 against HSE06": {"on_each_member's_sign": {"agree": 9, "disagree": 0}, "on_each_pair's_order": {"agree": 33, "disagree": 1, "too_close_to_tell": 2}, "mean_difference": -0.18, "mean_absolute_difference_as_percent_of_the_mean_size": 6.9, "mean_absolute_difference_in_changes_between_members_as_percent_of_their_mean_size": 13.6}, "rev-vdW-DF2 against HSE06": {"on_each_member's_sign": {"agree": 9, "disagree": 0}, "on_each_pair's_order": {"agree": 33, "disagree": 0, "too_close_to_tell": 3}, "mean_difference": -0.208, "mean_absolute_difference_as_percent_of_the_mean_size": 5.3, "mean_absolute_difference_in_changes_between_members_as_percent_of_their_mean_size": 7.4}}}, {"quantity": "the (+1/0) level, in eV above the middle of each method's own gap", "methods_and_checks": ["Plane-wave DFT, of single defects or pairs in free-standing monolayers, in cells of 72 to 252 sites at Γ, with no spin–orbit coupling. Each charge's lowest shape and spin was searched for, and charged cells are corrected to a lone defect. HSE06, r²SCAN+rVV10 and rev-vdW-DF2 are relaxed on their own lattices. The screened hybrid, whose exact exchange follows the sheet's screening, is a single point on HSE06's structure. X_Y is X on a site of Y, v a vacancy, ad an adatom and i an interstitial. The levels missed their lab check, by about 15% of the gap against 12 that were measured on substrates, and ordered those no better than chance. HSE06's type of doping was right in 24 of 26 cases. No formation energy was checked against a measurement."], "members": [{"member": "Cu_Mo–H_ad in MoS₂", "note": "HSE06's gap is 2.22 eV.", "HSE06": -0.69, "screened hybrid": -0.64, "r²SCAN+rVV10": -0.64, "rev-vdW-DF2": -0.58}, {"member": "Cu_W–H_ad in WS₂", "note": "HSE06's gap is 2.36 eV.", "HSE06": -0.78, "screened hybrid": -0.75, "r²SCAN+rVV10": -0.72, "rev-vdW-DF2": -0.67}, {"member": "Cu_W–H_ad in WSe₂", "note": "HSE06's gap is 2.08 eV.", "HSE06": -0.77, "screened hybrid": -0.73, "r²SCAN+rVV10": -0.7, "rev-vdW-DF2": -0.64}, {"member": "Cu_Mo–H_ad in MoSe₂", "note": "HSE06's gap is 1.98 eV.", "HSE06": -0.73, "screened hybrid": -0.66, "r²SCAN+rVV10": -0.62, "rev-vdW-DF2": -0.51}, {"member": "Cu_Mo–H_ad in MoTe₂", "note": "HSE06's gap is 1.57 eV.", "HSE06": -0.49, "screened hybrid": -0.41, "r²SCAN+rVV10": -0.48, "rev-vdW-DF2": -0.64}, {"member": "Cu_B–H_ad in h-BN", "note": "HSE06's gap is 5.67 eV.", "HSE06": -3.1, "screened hybrid": -2.9, "r²SCAN+rVV10": -3.0}, {"member": "Cu_In–H_ad in InSe", "note": "HSE06's gap is 2.27 eV. At the charge +1, r²SCAN+rVV10 has another shape or spin than HSE06, and rev-vdW-DF2 starts from that. At the charge 0 the same atoms were 0.1 eV lower as another defect, in r²SCAN+rVV10, which isn't counted.", "HSE06": -0.54, "screened hybrid": -0.7, "r²SCAN+rVV10": -0.66, "rev-vdW-DF2": -0.46}, {"member": "Cu_Pt–H_ad in PtSe₂", "note": "HSE06's gap is 1.98 eV.", "HSE06": -0.88, "screened hybrid": -0.8, "r²SCAN+rVV10": -0.79, "rev-vdW-DF2": -0.72}, {"member": "Cu_Sn–H_ad in SnS₂", "note": "HSE06's gap is 2.52 eV. At the charge +1, r²SCAN+rVV10 has another shape or spin than HSE06, and rev-vdW-DF2 starts from that.", "HSE06": -0.42, "screened hybrid": -0.59, "r²SCAN+rVV10": -0.85, "rev-vdW-DF2": -0.73}], "agreement": {"margin": 0.1, "all methods": {"on_each_member's_sign": {"agree": 9, "disagree": 0}, "on_each_pair's_order": {"agree": 10, "disagree": 7, "too_close_to_tell": 19}}, "screened hybrid against HSE06": {"on_each_member's_sign": {"agree": 9, "disagree": 0}, "on_each_pair's_order": {"agree": 19, "disagree": 0, "too_close_to_tell": 17}, "mean_difference": 0.0244, "mean_absolute_difference_as_percent_of_the_mean_size": 10.5, "mean_absolute_difference_in_changes_between_members_as_percent_of_their_mean_size": 18.7}, "r²SCAN+rVV10 against HSE06": {"on_each_member's_sign": {"agree": 9, "disagree": 0}, "on_each_pair's_order": {"agree": 16, "disagree": 5, "too_close_to_tell": 15}, "mean_difference": -0.00667, "mean_absolute_difference_as_percent_of_the_mean_size": 12.4, "mean_absolute_difference_in_changes_between_members_as_percent_of_their_mean_size": 24.1}, "rev-vdW-DF2 against HSE06": {"on_each_member's_sign": {"agree": 8, "disagree": 0}, "on_each_pair's_order": {"agree": 6, "disagree": 4, "too_close_to_tell": 18}, "mean_difference": 0.0437, "mean_absolute_difference_as_percent_of_the_mean_size": 24.0, "mean_absolute_difference_in_changes_between_members_as_percent_of_their_mean_size": 100.2}}}, {"quantity": "the (0/-1) level, in eV above the middle of each method's own gap", "methods_and_checks": ["Plane-wave DFT, of single defects or pairs in free-standing monolayers, in cells of 72 to 252 sites at Γ, with no spin–orbit coupling. Each charge's lowest shape and spin was searched for, and charged cells are corrected to a lone defect. HSE06, r²SCAN+rVV10 and rev-vdW-DF2 are relaxed on their own lattices. The screened hybrid, whose exact exchange follows the sheet's screening, is a single point on HSE06's structure. X_Y is X on a site of Y, v a vacancy, ad an adatom and i an interstitial. The levels missed their lab check, by about 15% of the gap against 12 that were measured on substrates, and ordered those no better than chance. HSE06's type of doping was right in 24 of 26 cases. No formation energy was checked against a measurement."], "members": [{"member": "Cu_Mo–H_ad in MoS₂", "note": "HSE06's gap is 2.22 eV.", "HSE06": 0.4, "screened hybrid": 0.42, "r²SCAN+rVV10": 0.37, "rev-vdW-DF2": 0.27}, {"member": "Cu_W–H_ad in WS₂", "note": "HSE06's gap is 2.36 eV.", "HSE06": 0.33, "screened hybrid": 0.35, "r²SCAN+rVV10": 0.33, "rev-vdW-DF2": 0.22}, {"member": "Cu_W–H_ad in WSe₂", "note": "HSE06's gap is 2.08 eV.", "HSE06": 0.26, "screened hybrid": 0.28, "r²SCAN+rVV10": 0.26, "rev-vdW-DF2": 0.16}, {"member": "Cu_Mo–H_ad in MoSe₂", "note": "HSE06's gap is 1.98 eV. At the charge -1, r²SCAN+rVV10 has another shape or spin than HSE06, and rev-vdW-DF2 starts from that.", "HSE06": 0.3, "screened hybrid": 0.34, "r²SCAN+rVV10": 0.31, "rev-vdW-DF2": 0.11}, {"member": "Cu_Mo–H_ad in MoTe₂", "note": "HSE06's gap is 1.57 eV.", "HSE06": 0.04, "screened hybrid": 0.08, "r²SCAN+rVV10": 0.15, "rev-vdW-DF2": 0.24}, {"member": "Cu_B–H_ad in h-BN", "note": "HSE06's gap is 5.67 eV.", "HSE06": 0.79, "screened hybrid": 1.07, "r²SCAN+rVV10": 0.64, "rev-vdW-DF2": 0.6}, {"member": "Cu_In–H_ad in InSe", "note": "HSE06's gap is 2.27 eV. At the charge 0 the same atoms were 0.1 eV lower as another defect, in r²SCAN+rVV10, which isn't counted. At the charge -1 the same atoms were 0.6 eV lower as another defect, in r²SCAN+rVV10's rough search, which isn't counted.", "HSE06": 0.31, "screened hybrid": 0.35, "r²SCAN+rVV10": 0.28, "rev-vdW-DF2": 0.38}, {"member": "Cu_Pt–H_ad in PtSe₂", "note": "HSE06's gap is 1.98 eV.", "HSE06": 0.33, "screened hybrid": 0.49, "r²SCAN+rVV10": 0.5, "rev-vdW-DF2": 0.56}, {"member": "Cu_Sn–H_ad in SnS₂", "note": "HSE06's gap is 2.52 eV.", "HSE06": 0.34, "screened hybrid": 0.39, "r²SCAN+rVV10": 0.56, "rev-vdW-DF2": 0.71}], "agreement": {"margin": 0.1, "all methods": {"on_each_member's_sign": {"agree": 8, "disagree": 0, "too_close_to_tell": 1}, "on_each_pair's_order": {"agree": 10, "disagree": 2, "too_close_to_tell": 24}}, "screened hybrid against HSE06": {"on_each_member's_sign": {"agree": 8, "disagree": 0, "too_close_to_tell": 1}, "on_each_pair's_order": {"agree": 16, "disagree": 0, "too_close_to_tell": 20}, "mean_difference": 0.0744, "mean_absolute_difference_as_percent_of_the_mean_size": 21.6, "mean_absolute_difference_in_changes_between_members_as_percent_of_their_mean_size": 43.2}, "r²SCAN+rVV10 against HSE06": {"on_each_member's_sign": {"agree": 8, "disagree": 0, "too_close_to_tell": 1}, "on_each_pair's_order": {"agree": 15, "disagree": 0, "too_close_to_tell": 21}, "mean_difference": 0.0333, "mean_absolute_difference_as_percent_of_the_mean_size": 23.2, "mean_absolute_difference_in_changes_between_members_as_percent_of_their_mean_size": 67.3}, "rev-vdW-DF2 against HSE06": {"on_each_member's_sign": {"agree": 8, "disagree": 0, "too_close_to_tell": 1}, "on_each_pair's_order": {"agree": 10, "disagree": 2, "too_close_to_tell": 24}, "mean_difference": 0.0167, "mean_absolute_difference_as_percent_of_the_mean_size": 51.3, "mean_absolute_difference_in_changes_between_members_as_percent_of_their_mean_size": 123.3}}}]}